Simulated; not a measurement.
{"material": "amorphous SiO₂/largely crystalline HfO₂ with an oxide layer of 75% P and 25% La", "family": "dipole layers between amorphous silica and largely crystalline hafnia", "design": {"dopant": "La", "codopant": "P", "share": 75}, "added_cations_1e14_per_cm2": {"La": 1.81, "P": 5.44}, "method": "Learned potentials made this structure. NEP89 quenched the two films, and PET-MAD relaxed them, and then, with every mass set to 25 u, melted the middle of the stack at 5000 K, held it at 3200 K for 4.5 ps, cooled it to 1400 K in 9 ps and then to 100 K, and relaxed it. r²SCAN at 500 eV (PAW, Γ point, dipole correction) then relaxed it for up to 12 steps, towards 0.12 eV/Å. Atoms tagged 0 stayed where the potentials put them, and those tagged 2 moved as one body. The undoped stacks' and crystalline oxides' values were calculated beforehand in the DFT code, with the same PAW files. A threshold shift is the vacuum step of a blank, which is the same stack with a layer of HfO₂, less this stack's. In trials with P alone, no chain of bonds joined the silica to the hafnia in 3 of 16 cells. The shift of such a cell is that of two separate faces with the oxide between them, and not of a bonded gate stack.", "check_against_measurements": "This method missed its check: for six elements, differences between mean shifts were 0.32 V off, where 0.25 was allowed and predicting no change gives 0.44. That supports a large change's direction, and not its size. The other quantities are unchecked. No measured shift was compared for P.", "limits": "There is no silicon channel, gate metal or fixed charge, and the layer was put at the interface by hand. The potentials have no explicit long-range electrostatics. PET-MAD's energies favour large dipoles more than r²SCAN's do, so it probably exaggerates differences between layers. The slab's free faces can set its gap. The melt's height is fixed by an assumed volume for each oxide, which the added thickness mostly repeats.", "note": "This is one small glass. Its step scatters from glass to glass by 0.6 to 1.2 V, depending on the layer, so only the mean of many is a prediction. A state's shares are as the DFT code divides it among the atoms, and another division would give other shares.", "zero_of_the_shifts": "The blank only adds HfO₂ to HfO₂, which should shift nothing, yet its vacuum step lies 0.26 ± 0.05 V from that of the stack with no layer, for an unknown cause. So the zero of these shifts is unsure by about that much, and those from the blank were mostly more negative than the measured ones.", "threshold_shift_of_all_cells_V": {"mean": -0.51, "standard_error": 0.103, "cells": 127, "mean_from_the_stack_with_no_layer": -0.246}, "r2SCAN": {"vacuum_step_hafnia_less_silica_eV": -0.799, "slab_gap_eV": 4.423, "highest_filled_state_shares": {"O": 0.95, "Si": 0.0, "Hf": 0.01, "P": 0.03, "La": 0.0}, "lowest_empty_state_shares": {"O": 0.4, "Si": 0.0, "Hf": 0.6, "P": 0.0, "La": 0.0}, "threshold_shift_V": -0.624, "largest_force_left_eV_per_angstrom": 0.116, "dopants": {"La": {"effective_coordination_number": 5.53, "oxygen_bond_angstrom": 2.432, "share_of_its_oxygens_on_Si": 0.08, "share_of_its_oxygens_on_Hf": 0.33}, "P": {"effective_coordination_number": 3.87, "oxygen_bond_angstrom": 1.535, "share_of_its_oxygens_on_Si": 0.23, "share_of_its_oxygens_on_Hf": 0.36}}, "Si_O_Si_bridges": 45, "oxygens_on_one_Si": 6, "O_O_bonds": 0}, "structure_from_the_learned_potentials": {"cell_angstrom": [10.5, 10.5, 30.0], "elements": "O O Si O O O O O O Si Si O Si Si Si O O O Si O O O Si O O O Si Si O O Si O O O Si O Si O O Si O O O O O Si O Si O Si Si O O Si Si Si O O O O O Si O O O O Si Si O O O O Hf Hf O Hf O O Hf O Hf O O Hf Hf O Hf O Hf O O O O O O Hf O O O O O Hf O Hf O O Hf Hf O O Hf O O O O O O O O O Hf O O O O Hf O O Hf Hf Hf O O Hf O Hf Hf O O O O O Hf O P O O O P La P O O O O O O O O La O O O P O O O O P P", "tags": "10000100011111010100010000011110100100011101110110011100100100010010101011121212111122212122221111112211112121212221212212112212111122222222112211111111111111111111111111", "positions_angstrom": [[5.662, 4.313, 10.139], [2.27, 1.735, 8.32], [4.449, 5.534, 6.123], [8.019, 7.15, 5.13], [8.524, 3.012, 6.355], [0.781, 4.814, 10.281], [5.318, 6.712, 5.382], [0.569, 9.319, 8.57], [6.514, 10.289, 7.62], [2.797, 0.758, 9.477], [1.991, 8.049, 11.959], [5.534, 8.423, 9.45], [0.492, 2.871, 12.682], [1.672, 0.306, 12.154], [6.81, 8.898, 8.438], [7.246, 2.573, 11.466], [5.598, 1.404, 5.757], [8.306, 9.05, 9.077], [6.651, 0.181, 6.022], [6.735, 7.722, 7.328], [9.37, 0.597, 7.774], [3.23, 0.421, 12.611], [8.494, 4.187, 7.467], [1.124, 5.967, 8.246], [9.398, 8.479, 6.821], [2.342, 7.92, 7.099], [1.857, 1.486, 6.732], [9.871, 4.004, 10.097], [4.085, 1.318, 10.241], [2.219, 7.247, 13.399], [7.004, 4.151, 11.112], [7.057, 4.287, 8.168], [3.985, 5.219, 12.935], [2.818, 5.676, 6.029], [5.484, 4.293, 8.512], [1.886, 3.68, 12.591], [4.62, 2.615, 6.255], [8.17, 0.663, 5.585], [8.886, 5.684, 7.051], [4.433, 7.585, 10.361], [1.144, 9.317, 12.426], [5.381, 6.894, 11.469], [1.88, 10.378, 6.501], [3.403, 8.492, 11.276], [10.118, 2.93, 11.311], [1.665, 6.095, 9.784], [4.791, 5.529, 7.718], [3.364, 3.753, 13.299], [5.839, 0.604, 11.938], [1.972, 9.331, 7.734], [1.638, 6.504, 6.779], [8.43, 4.698, 10.528], [0.766, 1.314, 12.977], [5.41, 5.922, 12.747], [9.27, 1.555, 6.451], [6.573, 7.714, 5.708], [1.154, 7.196, 10.884], [0.367, 1.914, 6.174], [4.869, 4.063, 5.523], [4.333, 2.757, 12.446], [4.868, 2.918, 7.857], [9.285, 6.987, 6.169], [3.149, 9.836, 8.726], [6.642, 4.921, 12.486], [9.59, 3.572, 8.495], [6.321, 9.27, 5.236], [4.364, 1.28, 11.839], [9.541, 9.507, 8.077], [1.609, 0.613, 10.565], [3.066, 2.214, 5.935], [3.311, 6.448, 9.763], [0.346, 6.641, 5.777], [5.126, 4.454, 20.669], [8.42, 4.989, 20.65], [9.798, 8.498, 20.233], [3.126, 0.724, 23.333], [6.928, 0.614, 21.309], [8.376, 9.815, 22.854], [4.687, 9.462, 20.771], [6.625, 7.41, 24.867], [0.577, 1.195, 17.594], [7.169, 3.416, 20.29], [10.187, 6.036, 21.246], [8.595, 1.91, 20.343], [10.126, 5.971, 23.344], [3.122, 4.597, 24.818], [8.379, 3.306, 24.44], [9.667, 1.892, 18.689], [4.877, 8.558, 24.438], [9.878, 4.828, 19.156], [1.377, 7.087, 23.052], [4.874, 1.842, 23.047], [4.876, 7.089, 23.049], [3.124, 9.847, 24.801], [0.42, 3.404, 16.5], [8.153, 9.451, 20.864], [8.074, 6.602, 19.119], [1.539, 0.226, 19.207], [0.136, 9.731, 17.185], [1.434, 7.985, 19.241], [10.124, 7.409, 24.867], [3.126, 5.97, 23.344], [3.35, 0.51, 21.14], [0.969, 4.368, 20.598], [6.547, 1.017, 17.125], [9.78, 3.322, 21.118], [6.625, 5.974, 23.341], [3.259, 1.575, 19.366], [10.13, 2.157, 24.86], [10.256, 1.286, 15.605], [8.376, 8.561, 24.439], [1.922, 2.81, 20.051], [8.381, 4.566, 22.861], [1.38, 1.841, 23.042], [1.371, 9.813, 22.854], [2.511, 1.863, 17.483], [6.628, 9.853, 24.81], [2.986, 8.396, 21.163], [4.881, 9.814, 22.855], [10.131, 4.599, 24.818], [1.127, 9.471, 20.631], [3.126, 2.154, 24.867], [6.601, 5.768, 21.254], [4.868, 5.771, 19.125], [4.871, 4.563, 22.861], [4.875, 3.306, 24.442], [1.708, 5.541, 18.938], [6.626, 4.6, 24.812], [3.07, 6.892, 19.724], [6.208, 7.29, 18.647], [10.25, 6.795, 18.954], [3.198, 5.468, 21.181], [8.374, 7.09, 23.05], [10.128, 0.722, 23.334], [6.626, 2.16, 24.863], [1.376, 8.557, 24.438], [6.626, 0.724, 23.335], [3.128, 7.407, 24.87], [10.125, 9.851, 24.809], [8.377, 1.841, 23.047], [9.377, 8.875, 15.182], [6.488, 8.425, 20.53], [1.379, 3.306, 24.44], [1.376, 4.562, 22.859], [6.508, 0.048, 18.257], [10.256, 7.289, 16.97], [2.306, 6.173, 15.682], [1.391, 8.507, 15.412], [2.417, 7.434, 14.926], [7.862, 0.409, 15.199], [5.424, 7.752, 15.279], [9.89, 0.406, 21.177], [8.238, 0.56, 12.724], [5.597, 6.996, 16.594], [3.821, 8.117, 15.123], [6.131, 9.029, 15.061], [6.585, 1.951, 13.896], [5.207, 0.257, 19.124], [7.807, 0.162, 19.136], [2.654, 4.122, 16.899], [10.225, 3.385, 14.04], [6.63, 9.091, 17.785], [8.449, 2.935, 15.742], [9.905, 2.823, 15.486], [3.302, 3.52, 14.868], [4.52, 3.07, 19.439], [4.41, 8.258, 19.082], [5.706, 6.738, 14.136], [7.041, 1.445, 12.551], [10.432, 8.6, 16.189]]}, "structure_after_r2SCAN": {"cell_angstrom": [10.5, 10.5, 30.0], "elements": "O O Si O O O O O O Si Si O Si Si Si O O O Si O O O Si O O O Si Si O O Si O O O Si O Si O O Si O O O O O Si O Si O Si Si O O Si Si Si O O O O O Si O O O O Si Si O O O O Hf Hf O Hf O O Hf O Hf O O Hf Hf O Hf O Hf O O O O O O Hf O O O O O Hf O Hf O O Hf Hf O O Hf O O O O O O O O O Hf O O O O Hf O O Hf Hf Hf O O Hf O Hf Hf O O O O O Hf O P O O O P La P O O O O O O O O La O O O P O O O O P P", "tags": "10000100011111010100010000011110100100011101110110011100100100010010101011121212111122212122221111112211112121212221212212112212111122222222112211111111111111111111111111", "positions_angstrom": [[5.656, 4.32, 10.128], [2.27, 1.735, 8.32], [4.449, 5.534, 6.123], [8.019, 7.15, 5.13], [8.524, 3.012, 6.355], [0.774, 4.843, 10.278], [5.318, 6.712, 5.382], [0.569, 9.319, 8.57], [6.514, 10.289, 7.62], [2.812, 0.761, 9.474], [2.012, 8.065, 11.939], [5.522, 8.451, 9.42], [0.54, 2.904, 12.633], [1.695, 0.326, 12.151], [6.81, 8.898, 8.438], [7.256, 2.546, 11.319], [5.598, 1.404, 5.757], [8.306, 9.048, 9.071], [6.651, 0.181, 6.022], [6.735, 7.722, 7.328], [9.37, 0.597, 7.774], [3.257, 0.44, 12.595], [8.494, 4.187, 7.467], [1.124, 5.967, 8.246], [9.398, 8.479, 6.821], [2.342, 7.92, 7.099], [1.857, 1.486, 6.732], [9.878, 4.016, 10.088], [4.112, 1.311, 10.218], [2.245, 7.234, 13.358], [7.017, 4.143, 11.07], [7.057, 4.287, 8.168], [4.023, 5.244, 12.845], [2.818, 5.676, 6.029], [5.484, 4.293, 8.512], [1.947, 3.681, 12.481], [4.62, 2.615, 6.255], [8.17, 0.663, 5.585], [8.886, 5.684, 7.051], [4.442, 7.589, 10.33], [1.176, 9.336, 12.42], [5.438, 6.87, 11.366], [1.88, 10.378, 6.501], [3.433, 8.492, 11.266], [10.145, 2.928, 11.275], [1.666, 6.112, 9.781], [4.791, 5.529, 7.718], [3.411, 3.778, 13.211], [5.863, 0.596, 11.919], [1.972, 9.331, 7.734], [1.638, 6.504, 6.779], [8.441, 4.714, 10.507], [0.8, 1.351, 12.966], [5.458, 5.927, 12.665], [9.27, 1.555, 6.451], [6.573, 7.714, 5.708], [1.161, 7.235, 10.854], [0.367, 1.914, 6.174], [4.869, 4.063, 5.523], [4.396, 2.771, 12.392], [4.868, 2.918, 7.857], [9.285, 6.987, 6.169], [3.149, 9.836, 8.726], [6.675, 4.894, 12.457], [9.59, 3.572, 8.495], [6.321, 9.27, 5.236], [4.396, 1.284, 11.816], [9.541, 9.507, 8.077], [1.629, 0.624, 10.563], [3.066, 2.214, 5.935], [3.309, 6.454, 9.745], [0.346, 6.641, 5.777], [5.165, 4.532, 20.465], [8.459, 5.047, 20.446], [9.858, 8.562, 20.063], [3.175, 0.779, 23.141], [6.986, 0.677, 21.122], [8.425, 9.871, 22.662], [4.735, 9.508, 20.597], [6.673, 7.466, 24.675], [0.659, 1.278, 17.439], [7.209, 3.475, 20.093], [10.236, 6.094, 21.057], [8.643, 1.973, 20.168], [10.174, 6.027, 23.152], [3.171, 4.652, 24.626], [8.428, 3.362, 24.248], [9.75, 1.948, 18.536], [4.926, 8.614, 24.246], [9.914, 4.889, 18.963], [1.426, 7.143, 22.86], [4.923, 1.897, 22.855], [4.925, 7.145, 22.857], [3.172, 9.903, 24.609], [0.549, 3.477, 16.397], [8.213, 9.505, 20.676], [8.132, 6.695, 18.951], [1.604, 0.298, 19.049], [0.183, 9.814, 17.037], [1.479, 8.047, 19.056], [10.173, 7.465, 24.675], [3.175, 6.026, 23.152], [3.401, 0.546, 20.973], [1.013, 4.422, 20.425], [6.588, 1.095, 16.966], [9.815, 3.392, 20.928], [6.674, 6.029, 23.149], [3.322, 1.64, 19.232], [10.178, 2.212, 24.668], [10.261, 1.402, 15.494], [8.425, 8.616, 24.247], [2.026, 2.861, 20.008], [8.43, 4.621, 22.669], [1.429, 1.896, 22.85], [1.42, 9.868, 22.662], [2.59, 1.936, 17.364], [6.677, 9.908, 24.618], [3.038, 8.44, 20.986], [4.93, 9.869, 22.663], [10.179, 4.655, 24.626], [1.178, 9.529, 20.453], [3.175, 2.209, 24.675], [6.634, 5.836, 21.048], [4.906, 5.836, 18.912], [4.92, 4.619, 22.669], [4.924, 3.362, 24.25], [1.764, 5.576, 18.773], [6.675, 4.655, 24.62], [3.113, 6.964, 19.532], [6.257, 7.358, 18.479], [10.289, 6.854, 18.779], [3.267, 5.546, 20.993], [8.423, 7.146, 22.858], [10.177, 0.777, 23.142], [6.675, 2.215, 24.671], [1.425, 8.612, 24.246], [6.675, 0.78, 23.143], [3.177, 7.463, 24.678], [10.174, 9.906, 24.617], [8.426, 1.896, 22.855], [9.492, 8.978, 14.996], [6.541, 8.492, 20.354], [1.427, 3.361, 24.248], [1.425, 4.617, 22.667], [6.554, 0.122, 18.094], [10.296, 7.368, 16.793], [2.497, 6.282, 15.679], [1.499, 8.583, 15.333], [2.525, 7.507, 14.862], [7.955, 0.474, 15.093], [5.502, 7.843, 15.121], [9.941, 0.464, 20.992], [8.291, 0.544, 12.566], [5.648, 7.092, 16.434], [3.912, 8.242, 14.939], [6.241, 9.1, 14.889], [6.728, 2.017, 13.775], [5.26, 0.33, 18.966], [7.867, 0.229, 18.954], [2.88, 4.185, 16.847], [10.284, 3.489, 13.957], [6.673, 9.169, 17.617], [8.529, 3.139, 15.704], [9.968, 2.961, 15.422], [3.344, 3.55, 14.772], [4.536, 3.185, 19.183], [4.465, 8.33, 18.901], [5.769, 6.806, 13.998], [7.103, 1.439, 12.436], [10.506, 8.682, 16.038]]}, "run_times": ["melt and quench of 2 cells with the learned potential PET-MAD, 64 runs (170 atoms): 2,454 to 5,757 s each on 4 vCPUs (AMD EPYC, Intel Xeon).", "r²SCAN relaxation, 128 runs (170 atoms): 108 to 1,222 s each on 16 vCPUs (AMD EPYC, Intel Xeon).", "HSE06 single point, 4 runs (170 atoms): 408 to 921 s each on 16 vCPUs (AMD EPYC, Intel Xeon)."]}